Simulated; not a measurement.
{"formula": "Cs6CdCl8", "space_group": "Fm-3m", "property": "relaxed structure and formation energy", "method": {"name": "r²SCAN+rVV10", "program": "dft"}, "notes": ["A learned potential took the relaxation's first steps, and DFT finished it. No distortion of lower symmetry was looked for, except any that an order of spins or orbitals brings, so the crystal may be unstable against one.", "The hull is built from a list of measured and predicted phases of these elements, in the same method. Most of those were relaxed by a learned potential and then loosely by DFT, which in a few left the potential's cell as it was.", "A label such as Cl1 counts that element's sites, in the structure's order.", "The formation energy is relative to bcc Cs, hcp Cd and Cl₂ molecules.", "Our list of phases has no other structure of this formula, so none was compared.", "The gap of a halide in r²SCAN+rVV10 is typically 25 to 35% too narrow, by our tests."], "values": {"formation_energy_eV_per_atom": -2.121, "energy_above_hull_meV_per_atom": 64, "cohesive_energy_eV_per_atom": 3.22, "band_gap_eV": 4.43, "gap_is_direct": false, "least_direct_gap_eV": 4.49, "density_g_per_cm3": 3.18, "volume_Å3_per_atom": 41.61, "magnetic_order": "none", "dimensions_of_bonding": 3, "is_polar": false, "nearest_neighbours_Å": {"Cd–Cl": 2.68, "Cs–Cl": 3.39}, "neighbours": {"Cs": "6 Cl (2 at 3.39 and 4 at 3.46 Å) [CsCl₆ octahedron, angles 66 to 114°]", "Cd": "6 Cl at 2.68 Å [CdCl₆ octahedron]", "Cl1": "6 Cs at 3.39 Å", "Cl2": "1 Cd at 2.68 Å and 4 Cs at 3.46 Å"}, "lowest_mixture_of_other_formulas": [{"formula": "CsCl", "space_group": "Pm-3m", "share_of_atoms": 0.533, "formation_energy_eV_per_atom": -2.341, "structure_is_from": "the Materials Project"}, {"formula": "Cs2CdCl4", "space_group": "I4/mmm", "share_of_atoms": 0.467, "formation_energy_eV_per_atom": -2.007}], "energy_above_that_mixture_meV_per_atom": 64}, "structure": {"cell": {"a": 13.566}, "sites": [["Cs", "24d", 0, 0.25, 0.25], ["Cd", "4a", 0, 0, 0], ["Cl", "8c", 0.25, 0.25, 0.25], ["Cl", "24e", 0.1978, 0, 0]], "relaxed_in": "r²SCAN+rVV10", "before_relaxation": {"source": "a calculated one, made by putting other elements into a structure from the Materials Project or the Crystallography Open Database and relaxing it with the learned potential PET-OMat", "space_group": "Fm-3m", "cell": {"a": 13.834}, "sites": [["Cs", "24d", 0, 0.25, 0.25], ["Cd", "4a", 0, 0, 0], ["Cl", "8c", 0.25, 0.25, 0.25], ["Cl", "24e", 0.1976, 0, 0]]}}, "notes_on_the_results": {"notes": ["The relaxed crystal is itself among the listed phases, one built by analogy with a form of Na₆CdCl₈.", "No moments survive from a start with parallel spins.", "The band gap is indirect, from L to Γ. The least direct gap lies at Γ."], "on_the_method": {"known_error": "On compounds with a large volume per atom in our tests, it missed measured formation enthalpies by 0.06 eV per atom and volumes by 1.7% on average. Its competing phases and elements may have used any of our builds. Put on one zero, their energies agreed within 0.13 meV per atom in nine of ten, but about one magnetic run in fifty ended in another state."}}, "run_times": {"relaxation_and_ground_state": ["The learned potential PET-MAD, first guess at the structure, which DFT may not use (15 atoms): 12 s on 4 vCPUs (Intel Xeon).", "r²SCAN+rVV10 single point (15 atoms, 16 k-points, spin-polarised): 13 s on 4 vCPUs (Intel Xeon Platinum 8488C).", "r²SCAN+rVV10 relaxation, 2 runs (15 atoms): 16 s (4×4×4 k-mesh, 2 steps) and 33 s (16 k-points, 5 steps) on 4 vCPUs (Intel Xeon).", "r²SCAN+rVV10 single point with band energies, 2 runs (15 atoms, 16 k-points): 18 s (bands at 16 k-points) and 32 s (bands at 22 k-points) on 4 vCPUs (Intel Xeon).", "Together these used 8.3 vCPU-minutes."]}}